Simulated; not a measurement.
{"formula": "BaYCuSeS2", "space_group": "Cmcm", "property": "orbital make-up of the electronic states", "method": {"name": "r²SCAN, with Löwdin's projections of the states", "program": "our DFT code", "known_error": "In our tests on 61 crystals, our DFT code and VASP agreed within 0.05 eV on a centre and 1 point on a share nine times in ten, but another choice of orbitals often changes a share by 10 to 60% of itself, and typically moves a centre by 0.1 eV, or by 0.3 for an early metal's d and 0.7 for a metal's p."}, "notes": ["Our DFT code projects the states on free atoms' orbitals, made orthogonal by Löwdin's method, and our own script averages over energy, so counts and shares are approximate.", "A shell's centre is the mean energy of the middle 80% of its filled states, over all its element's atoms, and its marks are the means around their 10% and 90% points. Its count includes its share of the bonds, so a formally empty shell has one too.", "Energies are from the valence-band top, and states are counted down to −12 eV, or −17 for Ba 5p, Y 4d, Se 4p and S 3p. A shell may have gaps between its marks, so its centre is a mean and needn't be a level. Weight in a distant band can pull a mark far out, and the centre too.", "The shares of the highest filled and the lowest empty state are means over any states that are degenerate with them. Those within 0.3 eV can differ, since a flatter band nearby can outweigh that state.", "The rest of the states lies in shells that aren't named, such as most elements' outer s, or in no orbital, as between the atoms. Most metals' empty p shells aren't projected on, so their neighbours' counts and shares take in part of that weight.", "The empty d shell of Ba is projected on for the shares, and not for the counts.", "The d shells of Ba and Y are wide enough to take in part of the neighbours' states, so their weight in the filled states can be too high.", "These states are calculated without spin–orbit coupling, which would split Ba 5p and Se 4p.", "The remaining notes are on the crystal's structure and ground state.", "r²SCAN puts Cu's and Ag's filled d levels too high, so such a compound's gap is typically 0.6 to 1.1 eV too narrow, and can close."], "values": {"filled_shells": {"Ba 5p": {"electrons_per_atom": 6.0, "centre_eV": -13.05, "lower_mark_eV": -13.8, "upper_mark_eV": -12.1}, "Y 4d": {"electrons_per_atom": 1.9, "centre_eV": null, "lower_mark_eV": null, "upper_mark_eV": -1.1}, "Cu 3d": {"electrons_per_atom": 9.7, "centre_eV": -1.82, "lower_mark_eV": -3.3, "upper_mark_eV": -0.6}, "Se 4p": {"electrons_per_atom": 5.0, "centre_eV": -2.96, "lower_mark_eV": -4.5, "upper_mark_eV": -0.7}, "S 3p": {"electrons_per_atom": 5.0, "centre_eV": -2.75, "lower_mark_eV": -4.1, "upper_mark_eV": -0.9}}, "shares_within_0.3_eV_of_the_valence_band_top_percent": {"Cu 3d": 41, "Se 4p": 29, "S 3p": 24, "Ba 5d": 2, "Y 4d": 2, "the rest": 2}, "shares_within_0.3_eV_of_the_conduction_band_bottom_percent": {"Y 4d": 46, "Ba 5d": 39, "Cu 3d": 4, "S 3p": 3, "Se 4p": 2, "the rest": 6}, "shares_of_the_highest_filled_state_percent": {"Se 4p": 37, "Cu 3d": 36, "S 3p": 23, "Ba 5d": 2, "the rest": 1}, "shares_of_the_lowest_empty_state_percent": {"Y 4d": 44, "Ba 5d": 39, "Cu 3d": 6, "S 3p": 2, "Se 4p": 2, "the rest": 6}}, "structure": {"cell": {"a": 4.056, "b": 13.781, "c": 10.526}, "sites": [["Ba", "4c", 0, 0.2439, 0.25], ["Y", "4a", 0, 0, 0], ["Cu", "4c", 0, 0.532, 0.25], ["Se", "4c", 0, 0.9259, 0.25], ["S", "8f", 0, 0.3732, 0.5679]], "relaxed_in": "r²SCAN", "starting_structure": "a calculated one from the Open Quantum Materials Database"}, "ground_state": {"method": "r²SCAN", "program": "our DFT code", "energy_above_hull_meV_per_atom": 21, "magnetic_order": "none"}, "notes_on_the_results": {"notes": ["Part of Y 4d lies far down, among the s bands, which pull its lower mark down to −12.1 eV, and can pull its centre too, which comes out at −3.82 eV, so neither is given as a value.", "The highest energy at which Ba 5p holds most of the states is −12.75 eV, with no empty range between that and the next filled states."]}, "run_times": {"this_property": ["Our DFT code, r²SCAN single point with density of states, 2 runs (12 atoms, 147 k-points, 1,176-point k-mesh for the density of states): 33 to 39 s each on 16 vCPUs (AMD EPYC).", "Of these, the runs added for the analysis of the shells (methods run: r²SCAN) used 10 vCPU-minutes.", "Of these, the runs added for the analysis of the band edges (methods run: r²SCAN) used 8.8 vCPU-minutes.", "A calculation may also rest on runs that weren't added for it."]}}